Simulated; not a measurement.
{"material": "amorphous SiO₂/largely crystalline HfO₂ with an oxide layer of 75% Ac and 25% Lu", "family": "dipole layers between amorphous silica and largely crystalline hafnia", "design": {"dopant": "Ac", "codopant": "Lu", "share": 25}, "added_cations_1e14_per_cm2": {"Ac": 5.44, "Lu": 1.81}, "method": "Learned potentials made this structure. NEP89 quenched the two films, and PET-MAD relaxed them, and then, with every mass set to 25 u, melted the middle of the stack at 5000 K, held it at 3200 K for 4.5 ps, cooled it to 1400 K in 9 ps and then to 100 K, and relaxed it. r²SCAN at 500 eV (PAW, Γ point, dipole correction) then relaxed it for up to 12 steps, towards 0.12 eV/Å. Atoms tagged 0 stayed where the potentials put them, and those tagged 2 moved as one body. The undoped stacks' and crystalline oxides' values were calculated beforehand in the DFT code, with the same PAW files. A threshold shift is the vacuum step of a blank, which is the same stack with a layer of HfO₂, less this stack's.", "check_against_measurements": "This method missed its check: for six elements, differences between mean shifts were 0.32 V off, where 0.25 was allowed and predicting no change gives 0.44. That supports a large change's direction, and not its size. The other quantities are unchecked. No measured shift was compared for Ac. No measured shift was compared for Lu.", "limits": "There is no silicon channel, gate metal or fixed charge, and the layer was put at the interface by hand. The potentials have no explicit long-range electrostatics. PET-MAD's energies favour large dipoles more than r²SCAN's do, so it probably exaggerates differences between layers. The slab's free faces can set its gap. The melt's height is fixed by an assumed volume for each oxide, which the added thickness mostly repeats.", "note": "This is one small glass. Its step scatters from glass to glass by 0.6 to 1.2 V, depending on the layer, so only the mean of many is a prediction. A state's shares are as the DFT code divides it among the atoms, and another division would give other shares.", "zero_of_the_shifts": "The blank only adds HfO₂ to HfO₂, which should shift nothing, yet its vacuum step lies 0.26 ± 0.05 V from that of the stack with no layer, for an unknown cause. So the zero of these shifts is unsure by about that much, and those from the blank were mostly more negative than the measured ones.", "threshold_shift_of_all_cells_V": {"mean": -0.499, "standard_error": 0.071, "cells": 128, "mean_from_the_stack_with_no_layer": -0.234}, "r2SCAN": {"vacuum_step_hafnia_less_silica_eV": -0.704, "slab_gap_eV": 4.318, "highest_filled_state_shares": {"O": 0.95, "Si": 0.0, "Hf": 0.04, "Ac": 0.0, "Lu": 0.0}, "lowest_empty_state_shares": {"O": 0.55, "Si": 0.03, "Hf": 0.33, "Ac": 0.06, "Lu": 0.03}, "threshold_shift_V": -0.904, "largest_force_left_eV_per_angstrom": 0.11, "dopants": {"Ac": {"effective_coordination_number": 5.93, "oxygen_bond_angstrom": 2.575, "share_of_its_oxygens_on_Si": 0.53, "share_of_its_oxygens_on_Hf": 0.57}, "Lu": {"effective_coordination_number": 5.08, "oxygen_bond_angstrom": 2.171, "share_of_its_oxygens_on_Si": 0.11, "share_of_its_oxygens_on_Hf": 0.78}}, "Si_O_Si_bridges": 41, "oxygens_on_one_Si": 14, "O_O_bonds": 0}, "structure_from_the_learned_potentials": {"cell_angstrom": [10.5, 10.5, 30.0], "elements": "O O O Si O Si O Si O O O Si Si O Si O Si O O Si O O O Si Si O O O Si Si O Si O Si O Si O Si O Si O O Si O Si O O O O Si O O O O O O O O O O Si O Si O Si O O O O O Si O Hf Hf O Hf O O O O O O Hf O Hf Hf O Hf O Hf O O O O O Hf Hf Hf O O Hf O Hf O O O O Hf Hf O O O Hf O O O Hf O O Hf O O O Hf O O O O O O Hf O Hf O O O Hf O O Hf O O Hf O O O O O O O O O Ac Ac O Ac Lu Lu Ac Ac O O O Ac", "tags": "11101001101000111110100100000011100101010110010010110101001111001000111022211212212212111122111211121212112121212212112221222121211121221212122111111111111111111111", "positions_angstrom": [[2.534, 5.894, 10.219], [4.909, 3.038, 11.723], [4.524, 0.887, 10.094], [3.048, 6.274, 8.687], [5.835, 6.266, 10.375], [3.704, 4.766, 6.222], [3.866, 1.414, 7.732], [3.823, 2.158, 10.957], [2.991, 1.228, 12.052], [5.513, 8.206, 5.607], [6.47, 5.221, 12.841], [8.765, 9.824, 6.54], [5.03, 0.634, 8.549], [2.208, 0.648, 5.783], [2.702, 10.185, 11.638], [2.651, 3.014, 10.158], [5.651, 7.438, 9.237], [9.987, 8.564, 13.746], [8.392, 1.314, 10.11], [8.962, 6.721, 6.731], [8.583, 3.767, 16.206], [8.94, 5.704, 8.011], [10.147, 10.12, 5.696], [2.453, 5.956, 11.838], [7.987, 1.631, 8.527], [7.657, 6.452, 5.761], [0.04, 3.918, 9.168], [5.44, 9.821, 7.658], [5.764, 9.775, 6.051], [8.961, 4.293, 8.807], [6.213, 10.308, 12.712], [5.64, 9.161, 11.704], [0.835, 1.515, 9.177], [3.611, 1.467, 6.132], [2.461, 5.691, 5.619], [6.049, 6.755, 16.824], [8.666, 0.412, 7.73], [9.036, 0.052, 10.983], [1.766, 6.825, 7.866], [0.993, 10.423, 9.268], [6.324, 6.992, 7.805], [8.106, 4.291, 10.146], [0.516, 3.683, 12.916], [6.371, 1.542, 8.599], [6.106, 6.777, 6.199], [8.176, 9.273, 11.456], [8.414, 3.063, 7.877], [5.112, 5.533, 5.796], [2.297, 9.946, 10.101], [1.471, 6.856, 6.257], [5.899, 8.845, 10.104], [10.246, 9.914, 10.147], [4.819, 0.511, 5.456], [1.87, 4.651, 12.63], [8.879, 8.308, 7.136], [4.01, 6.033, 12.413], [3.632, 4.993, 7.842], [3.628, 3.132, 5.81], [2.045, 8.498, 14.704], [9.626, 4.483, 13.176], [1.09, 8.375, 13.402], [5.964, 7.767, 12.516], [1.202, 9.896, 6.202], [1.726, 8.403, 5.722], [5.617, 6.264, 11.987], [1.096, 9.805, 7.806], [4.09, 7.516, 8.886], [7.354, 10.024, 5.723], [9.187, 0.789, 12.464], [0.376, 2.857, 11.495], [1.004, 2.901, 9.992], [10.402, 6.494, 5.989], [4.122, 9.384, 24.111], [9.379, 9.379, 24.123], [5.269, 0.631, 24.545], [2.687, 9.242, 20.332], [9.487, 7.842, 19.55], [0.343, 2.379, 22.726], [1.954, 0.702, 20.736], [5.594, 5.883, 22.726], [5.265, 4.134, 24.54], [3.976, 4.468, 19.954], [4.118, 5.88, 24.11], [8.125, 2.379, 22.54], [5.558, 7.928, 19.288], [1.46, 0.631, 23.008], [9.726, 9.167, 16.923], [7.79, 9.359, 16.632], [1.463, 9.789, 12.611], [8.378, 9.16, 20.458], [0.346, 9.381, 22.727], [8.12, 5.882, 22.539], [10.033, 2.79, 19.48], [6.525, 2.718, 14.348], [4.651, 2.046, 19.259], [1.455, 7.63, 23.004], [6.054, 0.627, 18.968], [3.042, 2.696, 20.447], [6.772, 7.851, 20.835], [2.829, 0.636, 24.483], [0.182, 7.71, 18.031], [0.022, 7.625, 24.538], [2.484, 5.892, 20.349], [5.264, 7.631, 24.541], [8.398, 0.484, 15.217], [5.759, 5.881, 15.527], [8.083, 0.631, 24.501], [8.151, 9.748, 13.456], [4.119, 2.38, 24.112], [6.972, 0.624, 20.8], [2.868, 5.877, 22.521], [3.861, 7.419, 20.085], [1.456, 4.129, 23.005], [2.874, 9.392, 22.523], [7.19, 9.335, 18.736], [5.6, 9.384, 22.731], [8.355, 2.332, 20.414], [7.043, 3.848, 20.738], [2.825, 4.132, 24.479], [9.377, 2.376, 24.122], [0.34, 5.878, 22.722], [5.827, 6.072, 18.314], [8.079, 7.632, 24.496], [6.71, 4.132, 23.022], [0.022, 4.128, 24.54], [2.11, 2.378, 18.707], [2.872, 2.379, 22.522], [6.298, 0.409, 16.886], [2.826, 7.633, 24.473], [1.409, 9.44, 18.751], [0.538, 1.0, 19.03], [0.261, 1.464, 17.14], [9.374, 5.877, 24.122], [2.764, 3.748, 16.162], [8.079, 4.13, 24.496], [8.129, 9.389, 22.54], [7.254, 2.282, 16.104], [0.026, 0.628, 24.543], [9.453, 0.351, 20.124], [6.714, 0.632, 23.025], [1.55, 7.684, 20.934], [5.599, 2.381, 22.732], [6.709, 7.632, 23.023], [7.348, 2.21, 18.608], [1.438, 6.121, 18.668], [5.518, 3.148, 16.82], [3.994, 9.261, 12.018], [4.539, 9.77, 19.448], [1.641, 4.097, 20.907], [7.108, 8.724, 14.841], [5.173, 8.136, 17.041], [10.236, 6.299, 16.608], [4.413, 9.341, 14.926], [0.534, 4.067, 17.298], [0.841, 2.728, 14.156], [0.662, 0.567, 15.06], [5.855, 3.991, 18.996], [3.601, 2.145, 17.124], [4.499, 4.074, 14.399], [7.503, 3.088, 12.0], [7.602, 7.249, 16.865], [1.519, 7.178, 12.38], [3.214, 0.634, 15.698], [8.532, 5.844, 14.925]]}, "structure_after_r2SCAN": {"cell_angstrom": [10.5, 10.5, 30.0], "elements": "O O O Si O Si O Si O O O Si Si O Si O Si O O Si O O O Si Si O O O Si Si O Si O Si O Si O Si O Si O O Si O Si O O O O Si O O O O O O O O O O Si O Si O Si O O O O O Si O Hf Hf O Hf O O O O O O Hf O Hf Hf O Hf O Hf O O O O O Hf Hf Hf O O Hf O Hf O O O O Hf Hf O O O Hf O O O Hf O O Hf O O O Hf O O O O O O Hf O Hf O O O Hf O O Hf O O Hf O O O O O O O O O Ac Ac O Ac Lu Lu Ac Ac O O O Ac", "tags": "11101001101000111110100100000011100101010110010010110101001111001000111022211212212212111122111211121212112121212212112221222121211121221212122111111111111111111111", "positions_angstrom": [[2.554, 5.796, 10.171], [4.862, 2.958, 11.729], [4.522, 0.841, 10.083], [3.048, 6.274, 8.687], [5.806, 6.177, 10.301], [3.704, 4.766, 6.222], [3.866, 1.414, 7.732], [3.79, 2.087, 10.949], [2.953, 1.128, 12.016], [5.513, 8.206, 5.607], [6.517, 5.098, 12.725], [8.765, 9.824, 6.54], [5.03, 0.634, 8.549], [2.208, 0.648, 5.783], [2.715, 10.081, 11.59], [2.642, 2.948, 10.126], [5.649, 7.396, 9.23], [9.998, 8.371, 13.603], [8.414, 1.263, 10.087], [8.962, 6.721, 6.731], [8.62, 3.564, 16.056], [8.94, 5.704, 8.011], [10.147, 10.12, 5.696], [2.479, 5.791, 11.784], [7.987, 1.631, 8.527], [7.657, 6.452, 5.761], [0.04, 3.918, 9.168], [5.44, 9.821, 7.658], [5.764, 9.775, 6.051], [8.961, 4.293, 8.807], [6.226, 10.155, 12.703], [5.648, 9.054, 11.665], [0.822, 1.496, 9.1], [3.611, 1.467, 6.132], [2.461, 5.691, 5.619], [6.138, 6.491, 16.684], [8.666, 0.412, 7.73], [9.051, -0.025, 10.936], [1.766, 6.825, 7.866], [1.007, 10.415, 9.256], [6.324, 6.992, 7.805], [8.09, 4.3, 10.122], [0.518, 3.559, 12.846], [6.371, 1.542, 8.599], [6.106, 6.777, 6.199], [8.173, 9.19, 11.34], [8.414, 3.063, 7.877], [5.112, 5.533, 5.796], [2.326, 9.92, 10.042], [1.471, 6.856, 6.257], [5.926, 8.793, 10.07], [10.271, 9.865, 10.106], [4.819, 0.511, 5.456], [1.894, 4.48, 12.549], [8.879, 8.308, 7.136], [4.027, 5.891, 12.356], [3.632, 4.993, 7.842], [3.628, 3.132, 5.81], [2.043, 8.268, 14.603], [9.636, 4.383, 12.999], [1.1, 8.174, 13.301], [5.944, 7.641, 12.445], [1.202, 9.896, 6.202], [1.726, 8.403, 5.722], [5.626, 6.13, 11.914], [1.096, 9.805, 7.806], [4.09, 7.516, 8.886], [7.354, 10.024, 5.723], [9.234, 0.647, 12.431], [0.38, 2.7, 11.444], [0.996, 2.857, 9.949], [10.402, 6.494, 5.989], [4.264, 9.062, 23.85], [9.521, 9.057, 23.862], [5.411, 0.309, 24.284], [2.788, 8.938, 20.078], [9.618, 7.524, 19.284], [0.485, 2.057, 22.465], [2.036, 0.382, 20.511], [5.736, 5.561, 22.464], [5.407, 3.812, 24.279], [4.056, 4.156, 19.682], [4.26, 5.558, 23.849], [8.267, 2.057, 22.279], [5.659, 7.631, 19.114], [1.602, 0.309, 22.747], [9.811, 8.958, 16.756], [7.879, 9.116, 16.482], [1.479, 9.597, 12.514], [8.521, 8.828, 20.197], [0.488, 9.059, 22.466], [8.262, 5.561, 22.278], [10.154, 2.473, 19.269], [6.632, 2.519, 14.206], [4.744, 1.748, 19.064], [1.597, 7.308, 22.743], [6.131, 0.331, 18.768], [3.111, 2.386, 20.184], [6.921, 7.528, 20.613], [2.971, 0.314, 24.222], [0.317, 7.449, 17.752], [0.164, 7.303, 24.277], [2.584, 5.589, 20.067], [5.407, 7.309, 24.28], [8.434, 0.25, 15.09], [5.853, 5.672, 15.362], [8.225, 0.309, 24.24], [8.174, 9.551, 13.36], [4.262, 2.058, 23.851], [7.08, 0.325, 20.579], [3.01, 5.556, 22.26], [3.974, 7.114, 19.901], [1.598, 3.807, 22.744], [3.016, 9.07, 22.262], [7.288, 9.06, 18.549], [5.742, 9.062, 22.47], [8.473, 2.011, 20.162], [7.163, 3.54, 20.514], [2.967, 3.81, 24.218], [9.519, 2.055, 23.861], [0.482, 5.556, 22.461], [5.913, 5.772, 18.149], [8.222, 7.31, 24.235], [6.852, 3.81, 22.761], [0.164, 3.806, 24.279], [2.199, 2.032, 18.454], [3.014, 2.057, 22.261], [6.318, 0.127, 16.702], [2.968, 7.311, 24.212], [1.562, 9.153, 18.476], [0.622, 0.686, 18.759], [0.259, 1.215, 16.925], [9.516, 5.555, 23.86], [2.861, 3.47, 15.994], [8.221, 3.808, 24.235], [8.271, 9.067, 22.279], [7.354, 2.054, 15.949], [0.168, 0.306, 24.282], [9.553, 0.032, 19.875], [6.856, 0.31, 22.764], [1.653, 7.376, 20.68], [5.741, 2.059, 22.471], [6.852, 7.31, 22.762], [7.456, 1.894, 18.376], [1.588, 5.867, 18.383], [5.615, 2.909, 16.658], [4.003, 9.156, 11.942], [4.639, 9.466, 19.253], [1.741, 3.803, 20.651], [7.225, 8.419, 14.708], [5.236, 7.845, 16.922], [10.34, 6.102, 16.344], [4.464, 9.054, 14.837], [0.591, 3.796, 17.007], [0.771, 2.66, 14.139], [0.701, 0.368, 14.836], [5.954, 3.693, 18.779], [3.711, 1.872, 16.908], [4.56, 3.864, 14.249], [7.591, 2.959, 11.948], [7.68, 7.009, 16.77], [1.518, 6.995, 12.275], [3.252, 0.397, 15.497], [8.543, 5.739, 14.733]]}, "run_times": ["melt and quench of 2 cells with the learned potential PET-MAD, 64 runs (164 atoms): 3,224 to 7,169 s each on 4 vCPUs (AMD EPYC, Intel Xeon).", "r²SCAN relaxation, 128 runs (164 atoms): 343 to 2,541 s each on 16 vCPUs (AMD EPYC, Intel Xeon).", "HSE06 single point, 4 runs (164 atoms): 760 to 2,092 s each on 16 vCPUs (AMD EPYC, Intel Xeon)."]}